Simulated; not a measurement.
{"material": "ZrSeS on MoSTe", "family": "stacked monolayers of transition-metal dichalcogenides", "design": {"first": "MoSTe", "second": "ZrSeS"}, "what": "The band offsets of one monolayer on another. The barrier for an electron is the second sheet's conduction edge less the first's, and for a hole the first's valence edge less the second's. Where a sheet's two faces are of different elements, the one named last faces the other sheet. A polar sheet's free structure may be given either way up. No sheet's stability was tested. Structures are Cartesian, in Å.", "method": "Each free sheet is relaxed in r²SCAN+rVV10 within its structure type, after a rough relaxation in PBEsol. Its band edges against the vacuum are HSE06's, with r²SCAN's shift by spin–orbit coupling. A slightly strained common cell, relaxed in r²SCAN+rVV10, adds the dipole that joining makes. It stands for a twisted or incommensurate stack, on which the spacing and binding depend. The sheets' mixing of states and screening of each other are left out, as are excitons, and an alloy is one ordered cell. All is in VASP, without spin polarisation.", "check_against_measurements": {"summary": "Five measured barriers for electrons, all between dichalcogenides of Mo, W or Pt, were missed by 0.07 eV on average, and the difference between two that share a sheet by 0.13 eV, against 0.29 for predicting no change. Three are differences of excitons' energies that neglect their binding, so are probably too small (Baranowski 2017, Catanzaro 2023, Zhao 2024), one is converted from a valence offset (Li 2021, with Goryca 2019's gaps), and the only one from tunnelling spectra was missed by 0.26 eV (Zhang 2025). No polar sheet, no sheet of Zr, Hf or Pd, and no gap or binding energy was checked.", "properties": {"barrier for electrons": {"bar": "missed, with only five measured junctions and four independent changes, where it asks for six of each (their error in a change was 0.13 eV, against 0.29 for predicting none)", "least_change_taken_as_resolved": "0.3 eV"}}, "failed": {"barrier for holes": "an error in a change of 1.12 eV, against a bar of 0.35 and 1.07 for predicting no change, mostly through three doubtful measurements among nine"}}, "caution": "Some of these results are doubtful; see the notes after them.", "first": {"name": "MoSTe", "formula": "MoTeS", "structure_type": "trigonal prisms, like MoS₂", "edges_against_the_facing_vacuum_eV": {"r2SCAN": {"valence": -4.525, "conduction": -3.407}, "HSE06": {"valence": -4.752, "conduction": -3.243}, "HSE06_with_spin_orbit_shift": {"valence": -4.738, "conduction": -3.248}}, "edges_in_this_cell's_zone": ["0.06 Å⁻¹ from Γ", "K"], "gap_eV": 1.49, "least_direct_gap_eV": 1.747, "vacuum_rise_from_far_to_facing_side_eV": -1.564, "before_relaxing": {"symbols": ["S", "Mo", "Te"], "cell": [[3.1571, 0.0, 0.0], [-1.57855, 2.734129, 0.0], [0.0, 0.0, 17.622371]], "positions": [[-0.0, 1.822753, 7.0], [0.0, 0.0, 8.576602], [-0.0, 1.822753, 10.622371]]}, "relaxed": {"symbols": ["S", "Mo", "Te"], "cell": [[3.353592, 0.0, 0.0], [-1.676796, 2.904296, 0.0], [0.0, 0.0, 17.358721]], "positions": [[-0.0, 1.936197, 7.0], [-0.0, 0.0, 8.468787], [-0.0, 1.936197, 10.358721]]}}, "second": {"name": "ZrSeS", "formula": "ZrSeS", "structure_type": "octahedra, like CdI₂", "edges_against_the_facing_vacuum_eV": {"r2SCAN": {"valence": -6.17, "conduction": -5.092}, "HSE06": {"valence": -6.421, "conduction": -4.932}, "HSE06_with_spin_orbit_shift": {"valence": -6.305, "conduction": -4.929}}, "edges_in_this_cell's_zone": ["Γ", "M"], "gap_eV": 1.376, "least_direct_gap_eV": 1.981, "vacuum_rise_from_far_to_facing_side_eV": -0.084, "before_relaxing": {"symbols": ["S", "Zr", "Se"], "cell": [[3.6751, 0.0, 0.0], [-1.83755, 3.18273, 0.0], [0.0, 0.0, 17.151943]], "positions": [[-0.0, 2.12182, 7.0], [0.0, 0.0, 8.450097], [1.83755, 1.06091, 10.151943]]}, "relaxed": {"symbols": ["S", "Zr", "Se"], "cell": [[3.73564, 0.0, 0.0], [-1.86782, 3.235159, 0.0], [0.0, 0.0, 17.006284]], "positions": [[-0.0, 2.156773, 7.0], [-0.0, 0.0, 8.38677], [1.86782, 1.078386, 10.006284]]}}, "alignment": "type II or III, which this method doesn't settle. In the free sheets the conduction edge of ZrSeS is 0.19 eV below the valence edge of MoSTe, and with the dipole it is 0.29 eV above", "barriers_from_first_into_second_eV": {"electron": -1.201, "hole": 1.087}, "stack": {"principal_strains": [[-0.0088, -0.0088], [0.009, 0.009]], "spacing_A": 3.583, "rigid_binding_meV_per_A2": 16.19, "rise_of_second_sheet_by_the_dipole_eV": 0.48, "before_relaxing": {"symbols": ["S", "Mo", "Te", "S", "Mo", "Te", "S", "Mo", "Te", "S", "Mo", "Te", "S", "Mo", "Te", "S", "Mo", "Te", "S", "Mo", "Te", "S", "Mo", "Te", "S", "Mo", "Te", "S", "Zr", "Se", "S", "Zr", "Se", "S", "Zr", "Se", "S", "Zr", "Se", "S", "Zr", "Se", "S", "Zr", "Se", "S", "Zr", "Se"], "cell": [[9.972569, 0.0, 0.0], [-4.986285, 8.636498, 0.0], [0.0, 0.0, 23.857005]], "positions": [[-0.0, 1.919221, 7.0], [0.0, 0.0, 8.468787], [-0.0, 1.919221, 10.358721], [-1.662095, 4.798054, 7.0], [-1.662095, 2.878833, 8.468787], [-1.662095, 4.798054, 10.358721], [-3.32419, 7.676887, 7.0], [-3.32419, 5.757665, 8.468787], [-3.32419, 7.676887, 10.358721], [3.32419, 1.919221, 7.0], [3.32419, 0.0, 8.468787], [3.32419, 1.919221, 10.358721], [1.662095, 4.798054, 7.0], [1.662095, 2.878833, 8.468787], [1.662095, 4.798054, 10.358721], [-0.0, 7.676887, 7.0], [-0.0, 5.757665, 8.468787], [-0.0, 7.676887, 10.358721], [6.648379, 1.919221, 7.0], [6.648379, 0.0, 8.468787], [6.648379, 1.919221, 10.358721], [4.986284, 4.798054, 7.0], [4.986284, 2.878833, 8.468787], [4.986284, 4.798054, 10.358721], [3.324189, 7.676887, 7.0], [3.324189, 5.757665, 8.468787], [3.324189, 7.676887, 10.358721], [6.00861, 0.992523, 13.850721], [7.433263, 2.637571, 15.237491], [5.296285, 3.048833, 16.857005], [3.159305, 3.460094, 13.850721], [4.583958, 5.105142, 15.237491], [2.446979, 5.516404, 16.857005], [-2.539306, 8.395236, 13.850721], [3.871632, 1.403785, 15.237491], [1.734653, 1.815047, 16.857005], [0.31, 5.927665, 13.850721], [1.734653, 7.572713, 15.237491], [-0.402326, 7.983975, 16.857005], [-0.402327, 2.226309, 13.850721], [1.022326, 3.871356, 15.237491], [-1.114653, 4.282618, 16.857005], [3.871631, 7.161451, 13.850721], [0.31, 0.17, 15.237491], [8.14559, 0.581262, 16.857005], [6.720937, 4.69388, 13.850721], [-1.826979, 6.338927, 15.237491], [6.008611, 6.750189, 16.857005]]}, "relaxed": {"symbols": ["S", "Mo", "Te", "S", "Mo", "Te", "S", "Mo", "Te", "S", "Mo", "Te", "S", "Mo", "Te", "S", "Mo", "Te", "S", "Mo", "Te", "S", "Mo", "Te", "S", "Mo", "Te", "S", "Zr", "Se", "S", "Zr", "Se", "S", "Zr", "Se", "S", "Zr", "Se", "S", "Zr", "Se", "S", "Zr", "Se", "S", "Zr", "Se"], "cell": [[9.972569, 0.0, 0.0], [-4.986285, 8.636498, 0.0], [0.0, 0.0, 23.949182]], "positions": [[0.000691, 1.919432, 7.0], [-0.000254, -0.001097, 8.474519], [0.002939, 1.917114, 10.375475], [-1.661464, 4.798524, 7.001791], [-1.661013, 2.879745, 8.476491], [-1.658904, 4.797577, 10.388508], [-3.323924, 7.675823, 7.00102], [6.648304, 5.755769, 8.47902], [-3.327642, 7.67326, 10.383007], [3.324609, 1.918736, 7.001228], [3.323469, -0.0009, 8.479094], [3.324501, 1.916367, 10.386502], [1.662071, 4.79834, 7.001609], [1.6641, 2.879112, 8.477289], [1.662977, 4.798123, 10.388157], [-0.000477, 7.676785, 7.002051], [0.000749, 5.758187, 8.480559], [-0.001302, 7.678495, 10.389918], [6.648212, 1.919928, 7.000774], [6.646564, 0.00165, 8.477304], [6.650912, 1.922681, 10.382705], [4.986121, 4.797916, 7.00127], [4.985868, 2.879245, 8.478758], [4.984613, 4.798519, 10.387291], [3.32323, 7.676818, 7.000305], [3.323792, 5.757565, 8.47811], [3.320917, 7.680225, 10.378417], [6.006622, 0.989268, 13.968506], [7.433823, 2.639024, 15.346777], [5.297127, 3.049173, 16.9481], [3.157726, 3.460472, 13.964821], [4.584505, 5.105039, 15.347755], [2.446102, 5.51609, 16.948941], [-2.536498, 8.398369, 13.966867], [3.871449, 1.403175, 15.347063], [1.735435, 1.815045, 16.948552], [0.308797, 5.926938, 13.961943], [1.732593, 7.571645, 15.346975], [-0.402556, 7.983139, 16.948613], [-0.406322, 2.228529, 13.973906], [1.022617, 3.871585, 15.347397], [-1.114741, 4.283625, 16.949182], [3.875944, 7.158637, 13.973035], [0.309456, 0.169379, 15.349102], [8.144829, 0.580989, 16.948252], [6.721982, 4.695603, 13.964001], [-1.825812, 6.339673, 15.34573], [6.009232, 6.750111, 16.949151]]}}, "notes_on_the_results": {"warnings": ["Whatever its alignment is said to be, the junction has next to no gap, by HSE06's or r²SCAN's edges or at the k-points of the strained stack. Electrons can then cross between the sheets, which the stack's coarse k-mesh counts badly, so the dipole, the barriers and the type of alignment are unreliable."]}, "run_times": ["r²SCAN+rVV10 relaxation of a free sheet in VASP, on 10×10 k-points (3 atoms): 472 s on 16 vCPUs (Intel Xeon).", "r²SCAN and HSE06 bands of a free sheet in VASP, on 18×18 k-points (3 atoms): 262 s on 16 vCPUs (Intel Xeon).", "r²SCAN bands of a free sheet with spin–orbit coupling in VASP, on 36×36 k-points (3 atoms): 470 s on 16 vCPUs (Intel Xeon).", "r²SCAN+rVV10 relaxation of a free sheet in VASP, on 9×9 k-points (3 atoms): 398 s on 16 vCPUs (AMD EPYC).", "r²SCAN and HSE06 bands of a free sheet in VASP, on 12×12 k-points (3 atoms): 125 s on 16 vCPUs (Intel Xeon).", "r²SCAN bands of a free sheet with spin–orbit coupling in VASP, on 24×24 k-points (3 atoms): 272 s on 16 vCPUs (AMD EPYC).", "r²SCAN+rVV10 search for the stack's spacing in VASP, on 3×3 k-points (48 atoms): 1,763 s on 16 vCPUs (Intel Xeon).", "r²SCAN+rVV10 relaxation of the stack in VASP, on 3×3 k-points (48 atoms): 1,980 s on 16 vCPUs (Intel Xeon).", "r²SCAN+rVV10 energy and dipole of the stack in VASP, on 3×3 k-points (48 atoms): 993 s on 16 vCPUs (Intel Xeon).", "r²SCAN+rVV10 energy and dipole of the stack's lower sheet in VASP, on 3×3 k-points (27 atoms): 568 s on 16 vCPUs (AMD EPYC).", "r²SCAN+rVV10 energy and dipole of the stack's upper sheet in VASP, on 3×3 k-points (21 atoms): 572 s on 16 vCPUs (AMD EPYC)."]}